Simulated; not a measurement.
{"formula": "RuSeS", "space_group": "Pmn2_1", "property": "electric field gradients and quadrupole couplings", "method": {"name": "r²SCAN", "program": "dft", "known_error": "In our tests on 74 crystals, 83 quadrupole couplings of various elements lay typically 10% from the measured ones, and within 25% four times in five, though small ones can be far off."}, "notes": ["The gradients are for atoms at rest. Vzz is the tensor's principal value of largest size. A coupling is the size of eQVzz/h, for the isotope's tabulated quadrupole moment Q (Stone, IAEA, INDC(NDS)-0833, 2021)."], "caution": "Some of these results are doubtful; see the notes after them.", "values": {"sites": {"Ru": {"Vzz_1e21_V_per_m2": 4.71, "asymmetry": 0.9, "isotope": "101Ru", "quadrupole_coupling_size_MHz": 52.4, "highest_NQR_line_MHz": 14.1}, "Se": {"Vzz_1e21_V_per_m2": 32.5, "asymmetry": 0.23}, "S": {"Vzz_1e21_V_per_m2": 13.3, "asymmetry": 0.22, "Vzz_axis": "towards a neighbouring Se", "isotope": "33S", "quadrupole_coupling_size_MHz": 22.2, "highest_NQR_line_MHz": 11.2}}}, "structure": {"cell": {"a": 3.67, "b": 4.741, "c": 5.819}, "sites": [["Ru", "2a", 0, 0.2365, 0], ["Se", "2a", 0, 0.4542, 0.3801], ["S", "2a", 0, 0.0464, 0.6253]], "relaxed_in": "r²SCAN", "starting_structure": "a calculated one from the Alexandria database"}, "ground_state": {"method": "r²SCAN", "program": "dft", "energy_above_hull_meV_per_atom": 44, "magnetic_order": "none"}, "notes_on_the_results": {"notes": ["By Löwdin's projections, S's p orbital along the axis of Vzz holds 1.23 electrons, and the two across it 1.53 each on average. These counts move charge from anions to cations, so they compare only between sites with like neighbours, and to about 0.03 electron. In our tests such counts followed large changes of a gradient, but not always those of about 10%.", "Where the asymmetry is near 1, Vzz's sign and axis say little.", "The remaining notes are on the crystal's structure and ground state.", "Another structure of this formula, one from the Materials Project in space group P2_13, lies 25 meV per atom below the crystal.", "At its size, the gap in r²SCAN is typically 20 to 40% too narrow, by our tests, and can be under half the real one."]}, "run_times": {"this_property": ["r²SCAN single point with electric field gradients (6 atoms, 400 k-points): 10 s on 4 vCPUs (AMD EPYC).", "r²SCAN single point (6 atoms, 400 k-points): 12 s on 4 vCPUs (AMD EPYC).", "Together these used 88 vCPU-seconds."]}}